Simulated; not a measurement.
{"formula": "Hf6Fe16Si7", "space_group": "Fm-3m", "property": "relaxed structure and formation energy", "method": {"name": "r²SCAN", "program": "dft", "known_error": "On magnetic metals in our tests, it missed measured formation enthalpies by 0.08 eV per atom and volumes by 2% on average. Its competing phases and elements may have used one too. Put on one zero, their energies agreed within 0.13 meV per atom in nine of ten, but about one magnetic run in fifty ended in another state."}, "notes": ["A learned potential took the relaxation's first steps, and DFT finished it. No distortion of lower symmetry was looked for, except any that an order of spins or orbitals brings, so the crystal may be unstable against one.", "The values with spin–orbit coupling rest on a further run, with no atom moved and the spins started along c. All the others leave it out.", "The hull is built from a list of measured and predicted phases of these elements, in the same method. Most of those were relaxed by a learned potential and then loosely by DFT, which in a few left the potential's cell as it was.", "In our tests the cohesive energies of 22 transition metals missed by 0.4 eV per atom on average, and a compound carries its elements' errors in proportion.", "The states at the Fermi level are averaged over about 0.1 eV.", "A label such as Fe1 counts that element's sites, in the structure's order.", "The formation energy is relative to hcp Hf, ferromagnetic bcc Fe and diamond Si.", "Our list of phases has no other structure of this formula, so none was compared.", "r²SCAN puts the magnetic metals Cr, Fe and Co too low in energy beside many of their compounds, so one that has been made can seem unstable, most of all where that element is among its competing phases. In our tests, the formation energies of CoSb, Co₂P, Zr₂Co, HfCo₂, FeGe, FeSi and Cr₃Si lay about 0.1 to 0.2 eV per atom above measured ones, but those of Pt's alloys with Cr or Fe (CrPt₃, FePt, FePt₃ and Fe₃Pt) lay about as far below.", "r²SCAN can give a metal moments that are too large, or that the real one lacks, and can choose the wrong order."], "caution": "Some of these results are doubtful; see the notes after them.", "values": {"formation_energy_eV_per_atom": -0.399, "energy_above_hull_meV_per_atom": 63, "cohesive_energy_eV_per_atom": 5.42, "band_gap_eV": 0.0, "states_at_fermi_level_per_eV_per_atom": 0.69, "unenhanced_sommerfeld_coefficient_mJ_per_K2_per_mol_of_atoms": 1.62, "density_g_per_cm3": 9.3, "volume_Å3_per_atom": 13.3, "magnetic_order": "antiferromagnetic", "kind_of_order_is_decided_in_this_method": true, "net_moment_μB_per_formula_unit": 0.0, "formation_energy_with_spin_orbit_eV_per_atom": -0.401, "band_gap_with_spin_orbit_eV": 0.0, "states_at_fermi_level_with_spin_orbit_per_eV_per_atom": 0.69, "dimensions_of_bonding": 3, "is_polar": false, "nearest_neighbours_Å": {"Fe–Si": 2.36, "Hf–Fe": 2.84}, "neighbours": {"Hf": "8 Fe (4 at 2.84 and 4 at 2.86 Å), 4 Si at 2.95 Å and 4 Hf at 3.27 Å", "Fe1": "4 Si (1 at 2.41 and 3 at 2.54 Å), 6 Fe (3 at 2.54 and 3 at 2.78 Å) and 3 Hf at 2.86 Å", "Fe2": "3 Si at 2.36 Å, 6 Fe (3 at 2.53 and 3 at 2.54 Å) and 3 Hf at 2.84 Å [icosahedron]", "Si1": "8 Fe at 2.41 Å [cube]", "Si2": "8 Fe (4 at 2.36 and 4 at 2.54 Å) and 4 Hf at 2.95 Å [icosahedron]"}, "lowest_mixture_of_other_formulas": [{"formula": "HfFeSi", "space_group": "Pnma", "share_of_atoms": 0.621, "formation_energy_eV_per_atom": -0.685, "structure_is_from": "our own calculations"}, {"formula": "Fe10Si", "space_group": "C2/m", "share_of_atoms": 0.379, "formation_energy_eV_per_atom": -0.097, "structure_is_by_analogy": true}], "energy_above_that_mixture_meV_per_atom": 63}, "structure": {"cell": {"a": 11.555}, "sites": [["Hf", "24e", 0.3001, 0, 0], ["Fe", "32f", 0.1202, 0.1202, 0.1202], ["Fe", "32f", 0.3273, 0.3273, 0.3273], ["Si", "4a", 0, 0, 0], ["Si", "24d", 0, 0.25, 0.25]], "relaxed_in": "r²SCAN", "before_relaxation": {"source": "a calculated one from the Materials Project", "space_group": "Fm-3m", "cell": {"a": 11.502}, "sites": [["Hf", "24e", 0.3023, 0, 0], ["Fe", "32f", 0.115, 0.115, 0.115], ["Fe", "32f", 0.3251, 0.3251, 0.3251], ["Si", "4a", 0, 0, 0], ["Si", "24d", 0, 0.25, 0.25]]}}, "notes_on_the_results": {"notes": ["The relaxed crystal is itself among the listed phases, one from the Materials Project, and the Materials Project or the COD lists a sample in its space group.", "In its magnetic order, a distortion strains the crystal by up to 0.9% and shifts atoms by up to 0.08 Å, which is averaged out in the structure that is given."]}, "run_times": {"relaxation_and_ground_state": ["The learned potential PET-OMat, first guess at the structure, which DFT may not use (29 atoms): 11 s on 4 vCPUs (AMD EPYC).", "r²SCAN single point (29 atoms, 3×3×3 k-mesh, spin-polarised): 67 s on 4 vCPUs (AMD EPYC).", "r²SCAN single point, 7 runs (29 atoms, 5×5×5 k-mesh, spin-polarised, light settings): 31 s to 10 min each on 16 vCPUs (AMD EPYC), summing to 27 min.", "r²SCAN single point, 5 runs (29 atoms, 5×5×5 k-mesh, spin-polarised, light settings): 5.3 to 11 min each on 32 vCPUs (AMD EPYC), summing to 36 min.", "r²SCAN relaxation, 4 runs: from 24 s (29 atoms, 5×5×5 k-mesh, 6 steps) to 4.1 min (58 atoms, 64 k-points, spin-polarised, 8 steps) on 16 vCPUs (AMD EPYC), summing to 8.8 min.", "r²SCAN single point (29 atoms, 5×5×5 k-mesh, light settings): 31 s on 4 vCPUs (AMD EPYC).", "r²SCAN single point, 63 runs (spin-polarised): from 13 s to 4.0 min (both of those: 29 atoms, 5×5×5 k-mesh, light settings) on 16 vCPUs (AMD EPYC), summing to 75 min.", "r²SCAN single point, with its SCF unconverged, 5 runs (29 atoms, 5×5×5 k-mesh, spin-polarised, light settings): 9.9 to 22 min each on 16 vCPUs (AMD EPYC), summing to 82 min.", "r²SCAN single point with band energies (58 atoms, 108 k-points, bands at 39 k-points, spin-polarised): 4.1 min on 16 vCPUs (AMD EPYC).", "r²SCAN single point with density of states (58 atoms, 32 k-points, 256-point k-mesh for the density of states, spin-polarised): 2.1 min on 16 vCPUs (AMD EPYC).", "r²SCAN+SOC single point with density of states (58 atoms, 32 k-points, 256-point k-mesh for the density of states): 1.8 h on 16 vCPUs (AMD EPYC).", "Together these used 100 vCPU-hours."]}}